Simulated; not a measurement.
{"title": "A matched pair for the selective deposition of Ru: Ru(EtCp)₂, with BuSH as the inhibitor, on Ru(0001) and on SnO₂", "precursor": "Ru(EtCp)₂ [bis(ethylcyclopentadienyl)ruthenium]", "inhibitor": "BuSH [butanethiol]", "co-reactant": "H₂ [hydrogen]", "series": ["Selective deposition: Ru(EtCp)₂ [bis(ethylcyclopentadienyl)ruthenium], after BuSH [butanethiol], on two surfaces. The first is bare Ru(0001), and the second is each member in turn"], "method": "Plane-wave PAW DFT, on periodic slabs. Learned potentials quenched any glass and proposed the poses and paths, and r²SCAN+rVV10 refined the lowest, so it gives the structures, bond lengths and charges. The other functionals' energies are single points on those structures, with hybrids only where the slab has a gap. A lower pose or path may exist, and only a few sorts of first reaction were searched. On a layer those were up to three sorts at what is left of the surface, and one attack on the inhibitor.", "known_errors": "Such calculations failed our test of whether they predict a measured selectivity. A kinetic rule, which we fixed beforehand, turned their energies into a call of growth on one surface, on the other, or with no selectivity. It was right for 22 of 50 published cases (44%), where always saying “no selectivity” is right for 25. Of the 25 selective cases it got 6 and had 3 backwards, and it called 9 of the other 25 selective. Where all the functionals agreed it was right for 19 of 38. On 24 further cases it got 11, as does that same guess. This tests the slabs, the energies and that rule together, and says nothing of any one energy's accuracy. The simpler comparisons of rates that are given here weren't tested themselves, and neither they nor the methods' agreement should be read as a forecast of whether or where a film grows. Each surface is one small, ideal patch, which is taken to stay as it is. A rate is that of the most reactive site that was found, however scarce, so a face with few such sites can seem as reactive as one with many. Steps, grain boundaries, dirt, later reactions, the precursor's decomposition in the gas and the growth of nuclei are left out, so a ratio of first steps' rates isn't a film's selectivity. This method's transition states missed our check against measurements: r²SCAN+rVV10 put 18 of 19, mostly of small molecules on silicon and metals, lower against the gas than experiments do, and was off by 0.38 eV on average (76% of their mean size, or 3.7 decades in a rate at 250 °C), and rev-vdW-DF2 by 0.30 eV (59%). A second check judged r²SCAN+rVV10's mean errors by pass marks that we fixed beforehand. Its measurements are mostly of small molecules, and its desorptions mostly of weakly bound ones, near 200 K. The 55 free-energy barriers to desorption from metals were 22% off, mostly too high, which passes, but is no better than guessing one value for all (rev-vdW-DF2 was 30% off, mostly too low, and misses). Without Au and Ag r²SCAN+rVV10's error is 32%, which would miss. The 31 on bare oxides and graphite were 18% off, which passes (rev-vdW-DF2 was 29% off, and misses). The 20 prefactors of desorption were 1.5 decades off, mostly too high, which only just passes, but is no better than guessing one value for all. The 16 free-energy barriers to a first reaction on metals were 26% off, mostly too low, which misses (rev-vdW-DF2 was 26% off, mostly too low, and misses). The 14 free-energy barriers to a layer's decomposition on metals were 51% off, mostly too high, which misses, and is no better than guessing one value for all (rev-vdW-DF2 was 50% off, and misses). The worst was four times too high, in a perfect layer that left its fragments no free site, and 3 more layers gave no value. The 10 chances that a precursor reacts at a collision were 4.2 decades off, too high in 8, which misses, and is no better than guessing one value for all (rev-vdW-DF2 was 4.0 decades off, too high in 8, and misses). About half of those references are our estimates from the dose that saturates a face, whereas the calculation is for its best site. The 12 chances that H₂ or CH₄ reacts at a collision with a metal were 1.6 decades off, too high in 12, which passes (rev-vdW-DF2 was 1.0 decades off, too high in 10, and passes). The 43 full layers' densities were 27% off, which misses. On metals the outcome was right for 42 of 43 molecules that react on heating, and 18 of 27 that leave whole, which misses. Another 5 of its slowest cases hadn't ended. No rate was checked for a precursor of Mo, Ru or Hf, on a native oxide, or for any precursor on a layer.", "definitions": "Energies are electronic ones, in eV, with no zero-point term. A binding energy, a top and a reaction energy count from the surface and the molecule apart, and are negative where they lie lower. A reaction's top is its highest saddle, or what stands in for one, and its products may lie higher still. Its barrier is that top above the whole molecule's bound state, as it's given. No barrier was searched between that state and the gas or a path's start, so the desorption barrier is taken as the binding's size. A reaction's values are those of the site where its path was followed, and its product may lie lower at another. A table of the fastest reaction's rates takes each method's own fastest at each temperature. But on a layer each reaction's way in from the gas was followed too, and gives the top where it's the harder step. A layer's loss counts from the intact layer, with any co-reactant apart. It's that of one of the better-held molecules, so a weaker one may go sooner, and the last ones later. A method that has no value for it is given r²SCAN+rVV10's in the fates. Those and the uptakes are a freshly dosed layer's, before any co-reactant. A star marks what is bound to the surface, and ·H a molecule or ligand that has taken up a hydrogen.", "rates": {"about": "Rates are by transition-state theory, from each named method's energies on r²SCAN+rVV10's structures, with a value for each temperature. The spread is the range of the methods' logarithms. rev-vdW-DF2 and optB88-vdW are close kin, so their agreement shows little. Gases are ideal, with their translation, rigid rotation, symmetry number and spin. Calculated vibrations are r²SCAN+rVV10's harmonic ones, of the whole molecule and of the surface's light atoms that it engages. A small imaginary one counts as real, and any under 50 cm⁻¹ is raised to that. Estimated vibrations come from a rule of ours, which turns a gas's rigid motions into soft vibrations and is fitted to calculated ones, so their prefactors are only typical ones. On 919 calculated states, most of them outside that fit, it misses the free energy's thermal part by 12% on average (about 13-fold in a rate at 280 °C), and by far more with bulky ligands, so it's shifted to match a like calculated state where there is one. For a bulky precursor that is bonded or reacting on an insulator's layer, that shift instead comes from fits of ours to how tightly its structure is held, made on about 4,000 calculated states. With each face left out in turn, they miss those states' thermal part by 5% on average (about threefold in a rate at 250 °C). They're less sure in the most crowded states, and at a top that is no saddle. On a conductor's layer the same fits are used, and are less sure, since they were made on insulators. They're corrected there by half of their mean miss on the clean face, for that precursor or else for others. Every site is taken to cover 0.2 nm², to match the calculated one, to ignore its neighbours and to trap each molecule that strikes it while it's empty. Desorption follows from that by detailed balance. “At once” marks a constant over kT/h, about 10¹³ s⁻¹, where this theory fails and no spread is given. A reaction's rate is how fast an unreacted site is converted for good, if that were its only reaction. A product can fall back until its by-product leaves, or until a further step uses it up, which is assumed to take a second. Only the time that a site spends unreacted is counted, so a rate can exceed that step's. A layer's group that leaves as a molecule counts as lost only once it's in the gas. An H atom that splits off an arriving molecule on a metal is assumed not to return. The rate includes the wait for a molecule, so it can't exceed the collisions, and methods that all reach that limit may still differ on the barrier. Tunnelling, other conformers and a weakly bound molecule's free gliding are left out, so the spread isn't the whole error. These are single steps on an ideal face, and not rates of growth.", "celsius": [150, 250, 350], "pressures_Pa": {"precursor": 10, "inhibitor": 100, "co-reactant": 100}}, "surfaces": {"Ru(0001)": {"is": "bare Ru(0001)", "work_function_eV": {"r²SCAN+rVV10": 5.15}}, "SnO₂": {"is": "hydroxylated rutile SnO₂(110), with 4.7 terminal OH and 4.7 bridging OH per nm²", "note": "Binding on this face changes with the number of layers. On the bare slab, split water is bound about 0.1 eV (6%) more weakly than with five or six.", "slab's_band_edges_from_the_vacuum_eV": {"r²SCAN+rVV10": {"highest_filled": -7.49, "lowest_empty": -5.2}, "HSE06-D3(BJ)": {"highest_filled": -8.39, "lowest_empty": -5.0}}}}, "precursor_on_the_clean_surfaces": {"Ru(0001)": {"cell": "1.01 nm², 64 atoms before the gas, 3×3 k-points and 510 eV", "doubts": ["Some of these results are doubtful; see the notes after them."], "whole_molecule": {"held_by": "3 bonds between its Ru and the face's Ru and 5 bonds between its C and the face's Ru", "shortest_distances_Å": {"its Ru to the face's Ru": 2.56, "its C to the face's Ru": 2.14}, "its_most_stretched_bond": "Ru–C, by 114%", "bader_charge_of_the_bound_molecule_e": -0.38, "binding_energy_eV": {"r²SCAN+rVV10": -3.15, "rev-vdW-DF2": -2.7, "optB88-vdW": -2.62, "spread": "0.53 eV (17%)"}, "vibrations": "calculated", "desorption": {"log10_prefactor_per_second_at_250_C": 18.1, "log10_rate_constant_per_second": {"r²SCAN+rVV10": [-20.3, -13.0, -8.0], "rev-vdW-DF2": [-8.6, -4.3], "optB88-vdW": [-14.0, -7.9, -3.7]}}}, "fastest_reaction_by_r²SCAN+rVV10_at_250_C": {"equation": "Ru(EtCp)₂ → C₁₄H₁₇Ru* + H*, by C–H scission", "doubts": ["Its top is the highest structure on the lowest way through all that DFT's search calculated, and may be no true saddle.", "Some of these results are doubtful; see the notes after them."], "sort": "scission of one of its C–H bonds", "bader_charge_of_the_gas's_atoms_at_its_end_e": -0.59, "reaction_energy_eV": {"r²SCAN+rVV10": -3.94, "rev-vdW-DF2": -3.44, "optB88-vdW": -3.31, "spread": "0.63 eV (16%)"}, "vibrations": "calculated", "log10_prefactor_per_second_at_250_C": 13.0, "notes_on_the_results": {"doubts": ["An approximate top stands in for its transition state, so its rate is rough.", "On its path the molecule comes near its periodic image, so the values include that contact."]}}, "other_reactions": [{"equation": "Ru(EtCp)₂ → Ru(EtCp)* + EtCp*", "no_result": "DFT followed it, but its top, its product or its rate was unsound, so its values are left out. As calculated it wasn't clearly faster than those that are given, though it might be."}], "notes_on_the_results": {"doubts": ["The bound molecule comes within 2.3 Å of its periodic image, so its energy includes that contact.", "The bound molecule has a bond far longer than in the gas (Ru–C, by 114%), so it's only loosely called whole. Its binding, and the barriers that count from it, are those of a molecule that has already opened or partly come apart."]}}, "SnO₂": {"cell": "1.29 nm², 180 atoms before the gas, 1×1 k-points and 540 eV", "doubts": ["Some of these results are doubtful; see the notes after them."], "whole_molecule": {"held_by": "no bond or hydrogen bond, going by distances", "shortest_distances_Å": {"its H to the face's O": 2.5}, "bader_charge_of_the_bound_molecule_e": 0.15, "binding_energy_eV": {"r²SCAN+rVV10": -0.9, "rev-vdW-DF2": -0.84, "optB88-vdW": -1.18, "HSE06-D3(BJ)": -0.91, "spread": "0.34 eV (38%)"}, "vibrations": "calculated", "desorption": {"log10_prefactor_per_second_at_250_C": 17.4, "log10_rate_constant_per_second": {"r²SCAN+rVV10": [7.9, 9.7, 10.9], "rev-vdW-DF2": [8.6, 10.3, 11.4], "optB88-vdW": [4.6, 7.1, 8.7], "HSE06-D3(BJ)": [7.8, 9.6, 10.8], "spread": [4.0, 3.2, 2.7]}}}, "fastest_reaction_by_r²SCAN+rVV10_at_250_C": {"equation": "O–H* + Ru(EtCp)₂ → O–Ru(EtCp)* + EtCpH", "sort": "exchange of its EtCp with the face's O–H", "lengths_at_its_top_Å": {"O–H, parting": 1.16, "H–C, forming": 1.46, "Ru–O, forming": 2.18}, "vibrations": "calculated", "log10_prefactor_per_second_at_250_C": 13.5}, "notes_on_the_results": {"doubts": ["In r²SCAN+rVV10 the bound molecule closes the slab's gap, so part of an electron has probably moved between them, and the binding may depend more than usual on the cell and the functional."]}}}, "inhibitor_on_the_clean_surfaces": {"Ru(0001)": {"cell": "1.01 nm², 64 atoms before the gas, 3×3 k-points and 510 eV", "whole_molecule": {"held_by": "2 bonds between its S and the face's Ru", "shortest_distances_Å": {"its S to the face's Ru": 2.3}, "bader_charge_of_the_bound_molecule_e": -0.01, "binding_energy_eV": {"r²SCAN+rVV10": -2.08, "rev-vdW-DF2": -1.77, "optB88-vdW": -1.71, "spread": "0.37 eV (18%)"}, "vibrations": "calculated", "desorption": {"log10_prefactor_per_second_at_250_C": 18.3, "log10_rate_constant_per_second": {"r²SCAN+rVV10": [-5.8, -1.2, 1.9], "rev-vdW-DF2": [-2.1, 1.8, 4.5], "optB88-vdW": [-1.4, 2.4, 4.9], "spread": [4.4, 3.6, 3.0]}}}, "fastest_reaction_by_r²SCAN+rVV10_at_250_C": {"equation": "BuSH → SBu* + H*, by S–H scission", "sort": "scission of its S–H bond", "lengths_at_its_top_Å": {"S–H, parting": 1.4}, "bader_charge_of_the_gas's_atoms_at_its_end_e": -0.54, "reaction_energy_eV": {"r²SCAN+rVV10": -3.55, "rev-vdW-DF2": -3.14, "optB88-vdW": -3.02, "spread": "0.53 eV (15%)"}, "vibrations": "calculated", "log10_prefactor_per_second_at_250_C": 12.3}, "other_reactions": [{"equation": "BuSH → C₄H₉S* + H*, by C–H scission", "doubts": ["Some of these results are doubtful; see the notes after them."], "r²SCAN+rVV10": {"reaction_energy_eV": -2.51}, "notes_on_the_results": {"doubts": ["Its reaction energy is that of a lower form of the product, to which no way was calculated."]}}]}, "SnO₂": {"cell": "1.29 nm², 180 atoms before the gas, 1×1 k-points and 540 eV", "whole_molecule": {"held_by": "1 hydrogen bond between its S and the face's H", "shortest_distances_Å": {"its S to the face's H": 2.29}, "bader_charge_of_the_bound_molecule_e": 0.05, "binding_energy_eV": {"r²SCAN+rVV10": -0.67, "rev-vdW-DF2": -0.6, "optB88-vdW": -0.8, "HSE06-D3(BJ)": -0.71, "spread": "0.20 eV (30%)"}, "vibrations": "calculated", "desorption": {"log10_prefactor_per_second_at_250_C": 17.1, "log10_rate_constant_per_second": {"r²SCAN+rVV10": [10.4, 11.7, 12.6], "rev-vdW-DF2": [11.3, 12.4, "at once"], "optB88-vdW": [8.9, 10.5, 11.6], "HSE06-D3(BJ)": [9.9, 11.3]}}}, "fastest_reaction_by_r²SCAN+rVV10_at_250_C": {"equation": "OH* + BuSH → SBu* + H₂O", "sort": "condensation of its S–H with the face's O–H group", "lengths_at_its_top_Å": {"S–H, parting": 1.9, "H–O, forming": 1.02, "Sn–S, forming": 3.11}, "reaction_energy_with_the_by_product_in_the_gas_eV": {"r²SCAN+rVV10": -0.14, "rev-vdW-DF2": -0.15, "optB88-vdW": -0.26, "HSE06-D3(BJ)": -0.37, "spread": "0.23 eV (164%)"}, "the_same_with_the_product_settled_to_a_lower_form_which_the_rates_do_not_use_eV": {"r²SCAN+rVV10": -0.26, "rev-vdW-DF2": -0.26, "optB88-vdW": -0.36, "HSE06-D3(BJ)": -0.49, "spread": "0.23 eV (88%)"}, "desorption_barrier_of_the_by_product_eV": {"r²SCAN+rVV10": 0.58, "rev-vdW-DF2": 0.52, "optB88-vdW": 0.56, "HSE06-D3(BJ)": 0.55, "spread": "0.06 eV (10%)"}, "vibrations": "calculated", "log10_prefactor_per_second_at_250_C": 11.3}}}, "inhibitor_layers": {"Ru(0001)": {"form": "a layer of C₄H₉S from BuSH, held by S–Ru bonds (BuSH → C₄H₉S* + ½ H₂)", "molecules_in_the_cell": 9, "molecules_per_nm2": 5.7, "height_Å": 7.7, "bonds_to_the_face": {"S–Ru": {"for_each_molecule": 2.8, "mean_Å": 2.37}}, "share_of_the_face_hidden_from_above": 0.99, "widest_opening_from_above_Å": 0.2, "widest_opening_with_one_missing_Å": 2.3, "energy_of_adding_the_first_eV": {"r²SCAN+rVV10": -2.93, "rev-vdW-DF2": -2.64, "optB88-vdW": -2.6, "spread": "0.33 eV (11%)"}, "loss_by_heat": {"equation": "C₄H₉S* → C₄H₉* + S*", "doubts": ["Some of these results are doubtful; see the notes after them."], "reaction_energy_eV": {"r²SCAN+rVV10": 0.16, "rev-vdW-DF2": 0.11, "optB88-vdW": 0.09, "spread": "0.07 eV (44%)"}, "vibrations": "calculated and estimated", "log10_rate_of_crossing_its_top_per_molecule_per_second": {"r²SCAN+rVV10": [4.7, 6.3, 7.4], "rev-vdW-DF2": [5.4, 6.8, 7.8], "optB88-vdW": [5.0, 6.5, 7.6], "spread": [0.7, 0.5, 0.4]}, "notes_on_the_results": {"doubts": ["By r²SCAN+rVV10 at 250 °C its product mostly falls back, so its rate of crossing is an upper limit on its decomposing by this path.", "In C₄H₉S* → C₄H₉* + S* nothing was followed to the gas. Its products were reached by no joined path, and may still lie far above their lowest places. So the molecule may decompose nearly as fast as it crosses that top.", "Its reaction energy is that of a lower form of the product, to which no way was calculated.", "The layer is crowded, in that its weakest molecule gains 1.0 eV less than a lone one in r²SCAN+rVV10. Any one molecule's loss can relieve that, so a fast loss may only thin the layer.", "Some states of C₄H₉S* → C₄H₈ + SH* were found at another of the layer's molecules than its first path, so the atoms that are listed for those may be a bystander's."]}}, "loss_by_H₂": {"equation": "C₄H₉S* + H₂ → BuSH + H*", "doubts": ["Some of these results are doubtful; see the notes after them."], "note": "In r²SCAN+rVV10 its top is crossed far faster than this, and the rate is set by the escape of what leaves.", "reaction_energy_with_the_by_product_adsorbed_eV": {"r²SCAN+rVV10": 0.46, "rev-vdW-DF2": 0.58, "optB88-vdW": 0.65, "spread": "0.19 eV (41%)"}, "reaction_energy_with_the_by_product_in_the_gas_eV": {"r²SCAN+rVV10": 1.57, "rev-vdW-DF2": 1.49, "optB88-vdW": 1.74, "spread": "0.25 eV (16%)"}, "vibrations": "calculated", "log10_rate_per_molecule_per_second": {"r²SCAN+rVV10": [-9.5, -5.2, -2.9], "rev-vdW-DF2": [-7.8, -4.5, -2.4], "optB88-vdW": [-10.8, -6.9, -4.3], "spread": [3.0, 2.4, 1.9]}, "notes_on_the_results": {"doubts": ["Another proposed path, which might be lower, came to nothing in DFT.", "A stretch of its way has no located saddle, and a higher one may lie there.", "Its saddle is very loose, or another motion's.", "This is of H₂'s binding. No bound state of the whole molecule was found.", "The layer is crowded, in that its weakest molecule gains 1.0 eV less than a lone one in r²SCAN+rVV10. Any one molecule's loss can relieve that, so a fast loss may only thin the layer."]}}}, "SnO₂": {"form": "a layer of C₄H₉S from BuSH, held by S–Sn bonds, in place of some of the face's OH (BuSH + OH* → C₄H₉S* + H₂O)", "molecules_in_the_cell": 4, "molecules_per_nm2": 3.1, "height_Å": 4.2, "bonds_to_the_face": {"S–Sn": {"for_each_molecule": 1.0, "mean_Å": 2.48}}, "share_of_the_face_hidden_from_above": 0.9, "widest_opening_from_above_Å": 1.3, "widest_opening_with_one_missing_Å": 4.3, "face's_protons_left_in_the_cell": {"O–H": 8}, "energy_of_adding_the_first_eV": {"r²SCAN+rVV10": -0.26, "rev-vdW-DF2": -0.27, "optB88-vdW": -0.37, "HSE06-D3(BJ)": -0.49, "spread": "0.23 eV (88%)"}, "notes_on_the_results": {"doubts": ["By r²SCAN+rVV10 this form wouldn't be taken up in 100 s at 100 Pa and then stay for a second, between 100 and 300 °C, so the layer may not form."]}}}, "precursor_on_a_full_layer": {"Ru(0001)": {"note": "These take the layer as given, though r²SCAN+rVV10 doesn't show it to stay at 150 or 250 or 350 °C.", "not_searched": ["The clean face's reaction Ru(EtCp)₂ → Ru(EtCp)* + EtCp* wasn't searched here."], "whole_molecule": {"held_by": "no bond or hydrogen bond, going by distances", "shortest_distances_Å": {"its H to an inhibitor's H": 2.16}, "height_of_its_Ru_above_the_undisturbed_layer's_highest_heavy_atom_Å": 3.6, "bader_charge_of_the_bound_molecule_e": 0.01, "binding_energy_eV": {"r²SCAN+rVV10": -0.57, "rev-vdW-DF2": -0.49, "optB88-vdW": -0.75, "spread": "0.26 eV (46%)"}, "vibrations": "estimated", "desorption": {"log10_rate_constant_per_second": {"r²SCAN+rVV10": [12.7, "at once", "at once"], "rev-vdW-DF2": ["at once", "at once", "at once"], "optB88-vdW": [10.7, 12.1, 13.1]}}}}, "SnO₂": "It wasn't calculated, since this layer isn't shown to stay at any of these temperatures, by any of the methods."}, "precursor_on_a_layer_with_one_molecule_missing": {"SnO₂": "It wasn't calculated, since this layer isn't shown to stay at any of these temperatures, by any of the methods."}, "comparison": {"about": "These are calculated steps on ideal slabs, and no forecast of whether or where a film grows, even where the methods agree. A rule that we built on such steps called 22 of 50 published cases of selective deposition rightly (44%), where always saying “no selectivity” gets 25. What follows comes from the same states as the rates above. The precursor's uptake is how often an empty site gains it for at least a second. Where the bound molecule stays that long, every collision is assumed to count, less any that a calculated saddle before that state turns back. Otherwise it's the collisions times the chance of its likeliest reaction that leaves its central atom there. It has a range where a product can fall back or carry that atom off, or where the whole molecule, if it ignored its neighbours, would fill most sites but leaves within a second, as the further step that uses that state up takes a second or no time. Where r²SCAN+rVV10 has a by-product leave within that second, its calculated exit is the further step, and gives no range. By our own criterion the inhibitor stays where a lone molecule takes the layer's form within 100 s at 100 Pa, and then can't return to the gas within a second. A form that loses an H to a metal, or an acidic one to a bare metallic nitride's N or a metal's adsorbed O (whose hop to the metal is assumed), stays instead unless it's over 0.2 eV uphill in free energy, with that H adsorbed or gone as H₂ at 0.1 Pa, and always where we lack the H's energy. The layer is then taken to be complete, unless heat removes one of its molecules, or takes one over the top of a scission on a metal (other than a β hydrogen's), within a second, which may only thin it, and the precursor then has no rate. Nor has it where a form that wouldn't last crosses such a top, or loses one of two fragments other than H, sooner than it returns to the gas. Otherwise, where no form stays the surface is taken to be clean, though a few molecules may still break there, and where only another form does, whose layer wasn't calculated, the precursor has no rate. A layer is full by our own cut-off on what a further molecule gains, and a missing molecule's site is as it was before the inhibitor came. Further bonds, cross-links and reactions of a molecule's leftover ligands are left out, and only a few sorts of loss were searched. A form that has given off a by-product is assumed not to return, though on a hydroxylated oxide it might, by taking a neighbouring OH's proton.", "the_inhibitor's_fate": {"Ru(0001)": {"r²SCAN+rVV10": ["thins or decomposes", "thins or decomposes", "thins or decomposes"], "rev-vdW-DF2": ["thins or decomposes", "thins or decomposes", "thins or decomposes"], "optB88-vdW": ["thins or decomposes", "thins or decomposes", "thins or decomposes"]}, "SnO₂": {"r²SCAN+rVV10": ["reacts too slowly to stay", "reacts too slowly to stay", "reacts too slowly to stay"], "rev-vdW-DF2": ["reacts too slowly to stay", "reacts too slowly to stay", "reacts too slowly to stay"], "optB88-vdW": ["reacts too slowly to stay", "reacts too slowly to stay", "reacts too slowly to stay"], "HSE06-D3(BJ)": ["reacts too slowly to stay", "reacts too slowly to stay", "reacts too slowly to stay"]}}, "log10_of_the_precursor's_uptake_on_Ru(0001)_over_that_on_SnO₂": {"without the inhibitor": {"rev-vdW-DF2": [18.3, 15.6, 13.7], "optB88-vdW": [13.5, 11.7, 10.4]}}, "at_250_C": {"the inhibitor": "By r²SCAN+rVV10, on Ru(0001) the inhibitor thins or decomposes, and on SnO₂ it reacts too slowly to stay. On Ru(0001) heat breaks up a better-held molecule of the layer in very roughly 10^-6 s (C₄H₉S* → C₄H₉* + S*, +0.2 eV), though its fragments may rejoin. What that leaves can differ from the calculated gap.", "without the inhibitor": "By r²SCAN+rVV10, on Ru(0001) the precursor binds by 3.2 eV and stays, and is assumed to be taken up at every collision, which is an upper limit, as any barrier on its way in is left out. On Ru(0001) its bound state already has a bond far longer than in the gas, and so is partly reacted. On SnO₂ the precursor is taken up by reacting (O–H* + Ru(EtCp)₂ → O–Ru(EtCp)* + EtCpH), at under 10^-10 s⁻¹. Its calculated uptake is at least tenfold faster on Ru(0001) by all 3 methods."}}, "run_times": {"about": "Measured hours of all the calculations that this pair draws on, most of which other records share. A card is a GPU.", "programs": ["dft", "dft", "PET-MAD-S 1.6.0", "dft-python", "simple-dftd3 1.7"], "r²SCAN+rVV10": {"core_hours": 2829.18, "card_hours": 0.26}, "rev-vdW-DF2": {"core_hours": 230.69}, "optB88-vdW": {"core_hours": 281.12}, "HSE06-D3(BJ)": {"core_hours": 59.84}, "searches, and other runs": {"core_hours": 906.71, "card_hours": 0.26}}}